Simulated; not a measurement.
{"fragment": "Ni(CH3N(CH3)CH2CHN(CH3)CH3)", "formula": "NiC6H15N2", "face": "NiAl(100)", "about": "Part of a network of reactions for the thermal atomic layer deposition of NiAl on itself. The slab was cut from the crystal at rev-vdW-DF2's lattice (a = 2.881 Å), and is 8.6 Å thick, with its lowest 57% of atoms held and Al outermost. In rev-vdW-DF2 its surface energy is 26% above that of the lowest face that was tried, (110), at chemical potentials midway between those of the film's equilibria with its two neighbouring solids. In rev-vdW-DF2's tests of this slab with Cl, CO and an adatom, a finer k-mesh than the energies' moved an energy of adsorption by up to 0.02 eV (1.4%), a wider cell (where the site was the same) by 0.007 eV (0.4%), and more held layers by 0.03 eV (1.9%), where the percentages are of those energies' mean size.", "method": "Plane-wave PAW DFT. rev-vdW-DF2 made the structures and vibrations, from starts that learned potentials proposed, and r²SCAN+rVV10, optB88-vdW and RPBE are single points on those structures. optB88-vdW is close kin to rev-vdW-DF2, so their agreement shows little, and RPBE has no dispersion, so it binds large fragments too weakly. A star marks what is adsorbed. Each fragment is alone in its cell on a clean face, where a film that grows is crowded and rough. Energies are electronic, with no zero-point energy unless they say so. The slab is Al48Ni36, with its lowest 48 atoms held, in a cell of 1.00 nm² by 27.5 Å, with a dipole correction. Its k-mesh is 2×2 shifted for structures and 3×3 shifted for energies, which are extrapolated from a Gaussian smearing of 0.2 eV. Each energy had a search for lower electronic states. rev-vdW-DF2's also tested for a magnet, and the other methods have spin only where it found one. Free molecules and solids were relaxed in rev-vdW-DF2 too, in cells and meshes of their own, and each method has one cutoff for them and the slab. Atoms count as bonded within 1.22 times the sum of their covalent radii plus 0.1 Å, and hollows of different stacking aren't told apart. Wavenumbers are with the slab held still, so by the reduced mass the stretch of a bond to one of its atoms is too low, by up to about half where that atom is much the lighter.", "search": "The learned potential PET-MAD relaxed 112 starts, which were made by docking it at random sites. It then tried 96 changes to the lowest. Another learned potential relaxed 144 more starts. DFT relaxed 3 of the proposed structures.", "known_errors": ["Against 9 binding energies of H, O and small molecules on Ru, Rh and Ir, derived from measurements, the mean absolute error was 0.33 eV (29% of the mean size) in rev-vdW-DF2, 0.49 (43%) in r²SCAN+rVV10, 0.33 (29%) in optB88-vdW and 0.29 (25%) in RPBE. In rev-vdW-DF2, all of them were too strong. RPBE's error is mostly that of NH₃ and two alkanes, which it binds too weakly or not at all. In rev-vdW-DF2, 7 differences between them of over 0.2 eV (0.61 on average) were 25% off, and 100% had the right sign. So rev-vdW-DF2 missed our pass mark (0.2 eV and 25%, with differences under 50% off and 85% right in sign). Trends between faces are barely tested. No measured case had a halogen, a precursor or a large ligand, or was on Mo or a compound.", "In all 26 whole reactions that were checked against tabulated enthalpies (of metal halides, carbonyls and RuO₄), all four methods put the way from the gaseous precursor to the film too far uphill, by a mean 1.6 to 1.9 eV a molecule (47% to 57% of the mean size). Their spread doesn't show this error, and how it's shared among the steps is unknown.", "A random 75 early fragments were searched again, about three times as hard and from another seed. In rev-vdW-DF2 that found a state over 0.1 eV lower (3% of a mean formation energy) in 6 of them, by at most 0.8 eV. The larger ones among them had had about 50 to 65 starts on PET-MAD, where later ones have 112."], "first_starts_that_became_something_else_on_PET-MAD": {"NiH(CH3N(CH3)CH2CHN(CH2)CH3)*": 2}, "formation_energy_eV": {"reaction": "Ni(solid) + 6 CH4(g) + 2 NH3(g) → Ni(CH3N(CH3)CH2CHN(CH3)CH3)* + 7.5 H2(g)", "rev-vdW-DF2": 3.62, "r²SCAN+rVV10": 4.34, "optB88-vdW": 3.44, "RPBE": 6.46, "range": "3.02 eV, 68% of their mean size (0.90 eV without RPBE)", "signs": "agree"}, "in_rev-vdW-DF2": {"bonded": "Ni to 4 Al and 1 Ni; N to 1 Al; C to 1 Al", "bonds_to_the_slab_Å": {"Ni1–Al(s)": [2.33, 2.35, 2.41, 2.42], "Ni1–Ni(s)": [2.61], "N6–Al(s)": [2.1], "C11–Al(s)": [2.13]}, "own_bonds_Å": {"C2–N6": 1.49, "N6–C7": 1.49, "N6–C11": 1.55, "C11–C13": 1.53, "Ni1–N16": 2.02, "C13–N16": 1.49, "N16–C17": 1.48, "N16–C21": 1.48}, "bader_charge_e": -2.23, "bader_charges_e": {"Ni1": -1.41, "C2": 0.27, "N6": -1.11, "C7": 0.27, "C11": -0.29, "C13": 0.3, "N16": -0.93, "C17": 0.29, "C21": 0.3}, "work_function_eV": {"clean": 4.22, "with_it": 2.8}, "d_band_centre_of_the_bonded_atoms_when_clean_eV": -1.98, "largest_move_of_a_slab_atom_Å": 0.22, "wavenumbers_cm-1": "52 85 90 126 133 155 182 202 211 216 240 268 277 287 311 317 330 369 429 440 477 482 515 567 761 845 888 915 972 983 1002 1032 1068 1077 1081 1111 1154 1166 1178 1191 1225 1272 1315 1360 1376 1386 1403 1407 1418 1419 1422 1429 1434 1438 1442 1448 1452 2796 2871 2881 2891 2901 2926 2961 2974 2989 2992 2994 2997 2999 3037 3039", "poses_and_their_eV_above_it_on_the_structures_mesh": [["Ni to 4 Al and 1 Ni; N to 1 Al; C to 1 Al", 0.0], ["Ni to 4 Al and 1 Ni; C to 1 Al; N to 1 Al", 0.05], ["Ni to 4 Al and 1 Ni; N to 1 Al; C to 1 Al", 0.11]], "structure_Å": "Ni1 0.00 0.00 1.25; C2 5.30 -0.25 2.83; H3 6.22 -0.85 2.74; H4 5.04 -0.13 3.90; H5 5.48 0.74 2.39; N6 4.19 -0.94 2.12; C7 4.04 -2.26 2.78; H8 4.95 -2.84 2.60; H9 3.88 -2.15 3.87; H10 3.19 -2.82 2.34; C11 2.92 -0.05 2.15; H12 3.30 0.95 2.45; C13 1.93 -0.52 3.21; H14 2.33 -0.42 4.25; H15 1.67 -1.58 3.05; N16 0.64 0.21 3.14; C17 0.82 1.62 3.56; H18 1.50 2.14 2.86; H19 -0.15 2.13 3.53; H20 1.23 1.67 4.59; C21 -0.34 -0.43 4.05; H22 -1.30 0.10 3.98; H23 -0.49 -1.47 3.75; H24 0.02 -0.39 5.10; Ni(s) 0.14 -0.03 -1.36; Al(s) -0.34 1.99 0.05; Al(s) 2.15 0.30 0.20; Al(s) -1.93 -0.43 0.01; Al(s) 0.47 -2.06 0.06; Al(s) 4.53 -1.22 0.07"}, "run_times": ["a search for a fragment's poses with the learned potential PET-MAD (108 atoms): 876 s on 16 vCPUs (AMD EPYC).", "relaxations with a learned potential, and not DFT (108 atoms): 26 s on one shared H100.", "rev-vdW-DF2 relaxation of a slab, 4 runs (84 to 108 atoms): 53 to 358 s each on 16 vCPUs (AMD EPYC, Intel Xeon).", "rev-vdW-DF2 single point on a slab, with a search for lower electronic states, 3 runs (84 to 108 atoms): 37 to 276 s each on 16 vCPUs (AMD EPYC, Intel Xeon).", "r²SCAN+rVV10 single point on a slab, with a search for lower electronic states, 2 runs (84 to 108 atoms): 130 to 670 s each on 16 vCPUs (AMD EPYC, Intel Xeon).", "optB88-vdW single point on a slab, with a search for lower electronic states, 2 runs (84 to 108 atoms): 45 to 73 s each on 16 vCPUs (AMD EPYC, Intel Xeon).", "RPBE single point on a slab, with a search for lower electronic states, 2 runs (84 to 108 atoms): 44 to 73 s each on 16 vCPUs (Intel Xeon).", "rev-vdW-DF2 force constants of an adsorbate by finite differences in the DFT code, 4 runs (108 atoms): 486 to 1,760 s each on 16 vCPUs (AMD EPYC, Intel Xeon)."]}